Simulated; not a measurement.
{"formula": "Sr(NO3)2", "space_group": "Pa-3", "property": "vacancy", "of": {"defect": "Sr vacancy", "charge": 0}, "method": {"name": "r²SCAN supercell, relaxed in a fixed cell", "program": "dft", "known_error": "In 25 pure metals the vacancy's energy was 0.3 eV from the measured one on average and up to 1.1 eV off, and five vacancies other than O's in compounds with a gap were 0.2 to 1.1 eV too low; no alloy or metallic compound was checked, and of magnetic compounds only two oxides, whose O vacancies were 0.3 and 0.9 eV too high."}, "notes": ["It is in a supercell of 72 atoms that repeats every 11.0 Å.", "In the compound the chemical potential of Sr is at most its element's, and wherever it is lower, the vacancy costs less by as much.", "Only the neutral defect was calculated, though in a crystal with a gap a charged one may cost less.", "The remaining notes are on the crystal's structure and ground state.", "The gap in r²SCAN is typically 20 to 30% too narrow, by our tests."], "caution": "Some of these results are doubtful; see the notes after them.", "values": {"formation_energy_with_its_atom_put_in_its_element_eV": 12.06, "the_same_with_no_atom_moved_eV": 12.2, "element_as": "fcc Sr (space group Fm-3m, ferromagnetic in r²SCAN, unlike the real metal; the moments lower that metal by about 8 meV per Sr atom)", "change_of_net_moment_muB": 2.0}, "structure": {"cell": {"a": 7.767}, "sites": [["Sr", "4a", 0, 0, 0], ["N", "8c", 0.3412, 0.3412, 0.3412], ["O", "24d", 0.0273, 0.7296, 0.7806]], "relaxed_in": "r²SCAN", "starting_structure": "a measured one from the Crystallography Open Database"}, "ground_state": {"method": "r²SCAN", "program": "dft", "energy_above_hull_meV_per_atom": 0, "magnetic_order": "none"}, "notes_on_the_results": {"notes": ["Relaxing moves the nearest atoms: 12 O by 0.04 Å outwards on average; 6 N by 0.01 Å outwards.", "The crystal's gap in r²SCAN is 4.40 eV, and the vacancy leaves 1.1 electrons in it, about 0.3 eV above the valence band, and 2.0 empty states in it, about 0.4 eV above the valence band. Further filled levels lie up to about 0.3 eV above the valence band.", "Many real oxides, nitrides and halides trap a hole on one or two anions beside a cation's vacancy, and a functional without exact exchange tends to spread it. So such a vacancy's empty levels may lie much deeper in the gap, and nothing here shows that it is a shallow acceptor.", "A learned potential (PET-OMat) gave DFT its first guess, and found no other low minimum by pushing the atoms around this vacancy. Four further starting structures for DFT had a new bond between two of the vacancy's anions. Those gave no clearly lower form."]}, "run_times": {"this_property": ["The learned potential PET-OMat, relaxations of a supercell with a vacancy (71 atoms, 1 defect position): 3.8 min on 16 vCPUs (AMD EPYC).", "r²SCAN relaxation in a fixed cell, 11 runs (2×2×2 k-mesh): from 13 s (72 atoms, 4 steps) to 41 s (71 atoms, spin-polarised, 4 steps) on 16 vCPUs (AMD EPYC), summing to 5.3 min.", "r²SCAN single point, 22 runs (71 atoms, spin-polarised): from 10 s (16 k-points) to 44 s (2×2×2 k-mesh) on 16 vCPUs (AMD EPYC), summing to 9.4 min.", "r²SCAN single point, 2 runs (36 atoms): 11 s (16 k-points) and 12 s (32 k-points) on 4 vCPUs (AMD EPYC).", "Together these used 5.0 vCPU-hours.", "Its runs, timed or not, include those on the perfect crystal, but not any shared ones behind its element's energy."]}}